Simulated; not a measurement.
{"formula": "Ag2AlAsSe4", "space_group": "I-4", "property": "refractive index and optical absorption", "method": {"name": "r²SCAN+rVV10 by independent particles, moved to HSE06's gap, without excitons, local fields, phonons or spin–orbit coupling", "program": "dft", "known_error": "In our tests on 54 crystals with direct gaps over 1.2 eV, it missed the refractive index measured below the gap by 3% on average, while Abbe numbers were about a quarter too high, and absorption near the edge was often only half the measured."}, "notes": ["Local fields, which are strong in a molecule or a molecular ion, would lower the index most along its bonds, and can halve the birefringence.", "The onsets share the error of HSE06's gap. In our tests on 80 compounds of Cu or Ag, HSE06 missed the measured gap by 0.35 eV on average, and was usually too narrow.", "Coordinates of k are in the reciprocal axes of the conventional cell.", "The remaining notes are on the crystal's structure and ground state.", "r²SCAN+rVV10 puts Cu's and Ag's filled d levels too high, so such a compound's gap is typically 0.6 to 1.1 eV too narrow, and can close."], "caution": "Some of these results are doubtful; see the notes after them.", "values": {"refractive_index_at_long_wavelengths": 2.99, "electronic_permittivity": 8.95, "refractive_index_at_589_nm": 3.94, "refractive_index_at_589_nm_by_polarisation": {"across c": 4.06, "along c": 3.7}, "birefringence_at_long_wavelengths": 0.05, "birefringence_at_589_nm": 0.354, "abbe_number": null, "onset_of_direct_absorption_at_1_per_μm_eV": 1.8, "onset_above_band_gap_eV": 0.32, "onset_of_direct_absorption_at_10_per_μm_eV": 1.97, "direct_absorption_at_589_nm_per_μm": 22, "efficiency_of_an_ideal_solar_cell_0.5_μm_thick_by_direct_absorption_percent": 21.5}, "structure": {"cell": {"a": 6.054, "c": 11.308}, "sites": [["Ag", "2a", 0, 0, 0], ["Ag", "2c", 0, 0.5, 0.25], ["Al", "2b", 0, 0, 0.5], ["As", "2d", 0, 0.5, 0.75], ["Se", "8g", 0.2304, 0.2342, 0.618]], "relaxed_in": "r²SCAN+rVV10", "starting_structure": "a calculated one from the Alexandria database"}, "ground_state": {"method": "r²SCAN+rVV10", "program": "dft", "energy_above_hull_meV_per_atom": 127, "magnetic_order": "none"}, "notes_on_the_results": {"notes": ["Every transition is moved up by 0.42 eV, which makes the least direct gap 1.74 eV, as in HSE06. The band gap in HSE06 is 1.48 eV, and without phonons nothing is absorbed between the two.", "The transition across r²SCAN+rVV10's least direct gap, at a point near k = (0, 0, 0.42), is weak: its Kane energy 2|p|²/m is 0.43 eV, as a mean over polarisations (0.00 across c and 1.3 along c). The first transition at that point whose mean Kane energy is 1 eV or more lies 0.95 eV higher.", "Some polarisation reaches 1 per μm at 1.75 eV, and at 1.87 eV all of them do, a spread of 0.12 eV. By axis, it is first reached at 1.87 eV across c and 1.75 eV along c.", "Up to 9 eV, the mean ε₂, smoothed by 0.1 eV, has peaks of 11 at 2.3 eV, 9.9 at 2.9 eV, 8.3 at 5.3 eV and 8.4 at 6.5 eV.", "Light of 589 nm lies above the direct gap, so the index there is the real part of a complex one, which we haven't tested and which can change fast with the wavelength. The mean index doesn't rise from 656 nm to 486, where it is 4.07 and 3.06, so it has no Abbe number.", "Sunlight (AM1.5G) offers 29.7 mA/cm² above the band gap of 1.48 eV, of which a film 500 nm thick on a mirror, with no reflection at its front, absorbs 20.0 by direct transitions. With only the radiative loss of a perfect absorber with that gap, a film's efficiency would be 21.5%.", "Spin–orbit coupling, which is left out, narrows the band gap by 0.05 eV, and may move the onsets by as much."]}, "run_times": {"this_property": ["HSE06 single point with band energies (8 atoms, 75 k-points, bands at 12 k-points): 31 s on 16 vCPUs (AMD EPYC).", "r²SCAN+rVV10 single point with independent-particle optics (8 atoms, 75 k-points, 98 bands, k·p interpolation between the k-points): 42 s on 4 vCPUs (AMD EPYC).", "r²SCAN+rVV10 single point with independent-particle optics (8 atoms, 75 k-points, 1 k-point for the optics, 13 empty bands): 38 s on 4 vCPUs (AMD EPYC).", "Together these used 14 vCPU-minutes."]}}